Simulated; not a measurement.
{"formula": "TiNbZn2", "space_group": "P4/mmm", "property": "plasma frequency and Fermi velocity", "method": {"name": "r²SCAN", "program": "The DFT code and BoltzTraP2 26.3.1", "known_error": "In our tests on 28 metals, its plasma frequencies missed the measured ones by 13% in the median and were mostly too high, most of all in the magnets Fe and FeSn, at 1.7 and 2.6 times the measured."}, "notes": ["BoltzTraP2 interpolated the bands from 693 irreducible k-points. The sums over the Fermi surface are at 300 K, without spin–orbit coupling, averaged over magnetic domains. The plasma frequency is Drude's, unscreened. All electrons are taken to have one mean free path λ, which isn't calculated. Correlations that make electrons heavier are left out.", "These are the figures of the magnetic order that is given, and can change much with that order."], "caution": "The crystal's structure or ground state is in some doubt; see the notes after the results.", "structure": {"cell": {"a": 3.983, "c": 3.904}, "sites": [["Ti", "1a", 0, 0, 0], ["Nb", "1c", 0.5, 0.5, 0], ["Zn", "2e", 0, 0.5, 0.5]], "relaxed_in": "r²SCAN", "starting_structure": "a calculated one from the Alexandria database"}, "values": {"plasma_frequency_eV": 4.14, "rms_fermi_velocity_1e5_m_per_s": 4.16, "resistivity_times_mean_free_path_1e-16_ohm_m2": 12.9, "lowest_plasma_frequency_eV": 3.13, "highest_plasma_frequency_eV": 4.57, "resistivity_times_mean_free_path_along_best_axis_1e-16_ohm_m2": 10.8, "resistivity_times_mean_free_path_along_worst_axis_1e-16_ohm_m2": 21.4}, "ground_state": {"method": "r²SCAN", "program": "dft", "energy_above_hull_meV_per_atom": 31, "magnetic_order": "antiferromagnetic", "kind_of_order_is_decided_in_this_method": false}, "notes_on_the_results": {"notes": ["The plasma frequency is 4.57 eV in the ab plane and 3.13 along c, with a root mean square of 4.14. On their own k-mesh, these sums have 0.59 states per eV and atom at the Fermi level.", "The resistivity times λ is 10.8 × 10⁻¹⁶ Ω m² in the ab plane and 21.4 along c, with a harmonic mean of 12.9.", "The remaining notes are on the crystal's structure and ground state.", "The magnetic order is undecided, since the lowest states are too close to rank with confidence. Only some starts reach its moments, and DFT often gives such a metal moments that the real one lacks, so this one's may not be real."]}, "run_times": {"this_property": ["r²SCAN single point with band energies, 5 runs (8 atoms, 1,764 k-points, spin-polarised): from 32 s (bands at 320 k-points) to 46 s (bands at 693 k-points) on 16 vCPUs (AMD EPYC), summing to 3.1 min.", "BoltzTraP2, band interpolation and Boltzmann transport, 3 runs (8 atoms, 16 bands): from 8 s (115 irreducible k-points) to 9 s (693 irreducible k-points) on 4 vCPUs (AMD EPYC), summing to 26 s.", "Together these used 52 vCPU-minutes."]}}